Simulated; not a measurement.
{"formula": "Pd3CuAl4", "space_group": "R3", "property": "relaxed structure and formation energy", "method": {"name": "r²SCAN", "program": "dft", "known_error": "On alloys and other crystals with few anions or none in our tests, it missed measured formation enthalpies by 0.05 eV per atom and volumes by 1.5% on average. Its competing phases and elements may have used any of our builds. Put on one zero, their energies agreed within 0.13 meV per atom in nine of ten, but about one magnetic run in fifty ended in another state."}, "notes": ["A learned potential took the relaxation's first steps, and DFT finished it. No distortion of lower symmetry was looked for, except any that an order of spins or orbitals brings, so the crystal may be unstable against one.", "The hull is built from a list of measured and predicted phases of these elements, in the same method. Most of those were relaxed by a learned potential and then loosely by DFT, which in a few left the potential's cell as it was.", "In our tests the cohesive energies of 22 transition metals missed by 0.4 eV per atom on average, and a compound carries its elements' errors in proportion.", "The states at the Fermi level are averaged over about 0.1 eV.", "A label such as Al1 counts that element's sites, in the structure's order.", "The formation energy is relative to fcc Pd (ferromagnetic in r²SCAN, unlike the real metal; the moments lower that metal by about 10 meV per Pd atom), fcc Cu and fcc Al."], "caution": "Some of these results are doubtful; see the notes after them.", "values": {"formation_energy_eV_per_atom": -0.758, "energy_above_hull_meV_per_atom": 0, "cohesive_energy_eV_per_atom": 4.58, "band_gap_eV": 0.0, "states_at_fermi_level_per_eV_per_atom": 0.19, "unenhanced_sommerfeld_coefficient_mJ_per_K2_per_mol_of_atoms": 0.44, "density_g_per_cm3": 7.2, "volume_Å3_per_atom": 14.14, "magnetic_order": "none", "dimensions_of_bonding": 3, "is_polar": true, "nearest_neighbours_Å": {"Cu–Al": 2.53, "Pd–Al": 2.53}, "neighbours": {"Pd": "7 Al at 2.53 to 2.64 Å, 2 Cu at 2.96 Å and 4 Pd (2 at 2.96 and 2 at 3.03 Å)", "Cu": "7 Al (1 at 2.53, 3 at 2.57 and 3 at 2.63 Å) and 6 Pd at 2.96 Å", "Al1": "1 Cu at 2.53 Å, 6 Pd (3 at 2.59 and 3 at 2.61 Å) and 6 Al at 2.99 Å", "Al2": "5 Pd at 2.53 to 2.64 Å, 2 Cu at 2.57 and 2.63 Å and 6 Al (2 at 2.98 and 4 at 2.99 Å)"}, "lowest_mixture_of_other_formulas": [{"formula": "PdAl", "space_group": "P2_13", "share_of_atoms": 0.472, "formation_energy_eV_per_atom": -0.926, "structure_is_from": "the Materials Project"}, {"formula": "Pd2Al3", "space_group": "P-3m1", "share_of_atoms": 0.347, "formation_energy_eV_per_atom": -0.804, "structure_is_from": "the Materials Project"}, {"formula": "Cu9Al4", "space_group": "P-43m", "share_of_atoms": 0.181, "formation_energy_eV_per_atom": -0.23, "structure_is_from": "the Materials Project"}], "energy_above_that_mixture_meV_per_atom": 0}, "structure": {"cell": {"a": 6.843, "c": 8.37}, "sites": [["Pd", "9b", 0.0304, 0.7607, 0], ["Cu", "3a", 0, 0, 0.5312], ["Al", "3a", 0, 0, 0.2285], ["Al", "9b", 0.1024, 0.3969, 0.4348]], "relaxed_in": "r²SCAN", "before_relaxation": {"source": "a guess, made by putting other elements into another crystal's structure, and relaxing or resizing it with learned potentials", "space_group": "R3", "cell": {"a": 6.835, "c": 8.379}, "sites": [["Pd", "9b", 0.0313, 0.7622, 0], ["Cu", "3a", 0, 0, 0.5306], ["Al", "3a", 0, 0, 0.229], ["Al", "9b", 0.1038, 0.3981, 0.4338]]}}, "notes_on_the_results": {"notes": ["Learned potentials relaxed some other structures of this formula and put them higher, and DFT didn't calculate them, so one may still be lower. The nearest is in space group P4/mmm, and is estimated to lie about 20 meV per atom higher.", "The relaxed crystal is itself among the listed phases, one built by analogy with a form of Pd₃PtAl₄.", "No lower state came from starting with parallel spins."]}, "run_times": {"relaxation_and_ground_state": ["The learned potential PET-MAD, first guess at the structure, which DFT may not use (8 atoms): 12 s on 4 vCPUs (Intel Xeon).", "r²SCAN single point, 5 runs (8 atoms): from 8 s (250 k-points, light settings) to 29 s (864 k-points) on 4 vCPUs (AMD EPYC), summing to 80 s.", "r²SCAN relaxation (8 atoms, 432 k-points, 4 steps): 11 s on 16 vCPUs (AMD EPYC).", "r²SCAN single point with band energies (8 atoms, 432 k-points, bands at 342 k-points): 12 s on 16 vCPUs (AMD EPYC).", "Together these used 12 vCPU-minutes."]}}